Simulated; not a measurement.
{"formula": "YTe", "space_group": "P6_3/mmc", "property": "relaxed structure and formation energy", "method": {"name": "r²SCAN+rVV10", "program": "dft"}, "notes": ["A learned potential took the relaxation's first steps, and DFT finished it. No distortion of lower symmetry was looked for, except any that an order of spins or orbitals brings, so the crystal may be unstable against one.", "The values with spin–orbit coupling rest on a further run, with no atom moved. All the others leave it out.", "The hull is built from a list of measured and predicted phases of these elements, in the same method. Most of those were relaxed by a learned potential and then loosely by DFT, which in a few left the potential's cell as it was.", "In our tests the cohesive energies of 22 transition metals missed by 0.4 eV per atom on average, and a compound carries its elements' errors in proportion.", "The states at the Fermi level are averaged over about 0.1 eV.", "A label such as Te1 counts that element's sites, in the structure's order.", "The formation energy is relative to hcp Y (ferromagnetic in r²SCAN+rVV10, unlike the real metal; the moments lower that metal by about 40 meV per Y atom) and trigonal Te."], "values": {"formation_energy_eV_per_atom": -1.578, "energy_above_hull_meV_per_atom": 0, "cohesive_energy_eV_per_atom": 5.0, "band_gap_eV": 0.0, "states_at_fermi_level_per_eV_per_atom": 0.4, "unenhanced_sommerfeld_coefficient_mJ_per_K2_per_mol_of_atoms": 0.94, "density_g_per_cm3": 6.2, "volume_Å3_per_atom": 29.01, "magnetic_order": "none", "formation_energy_with_spin_orbit_eV_per_atom": -1.569, "band_gap_with_spin_orbit_eV": 0.0, "states_at_fermi_level_with_spin_orbit_per_eV_per_atom": 0.4, "dimensions_of_bonding": 3, "is_polar": false, "nearest_neighbours_Å": {"Y–Te": 3.01}, "neighbours": {"Y": "6 Te (3 at 3.01 and 3 at 3.14 Å) [YTe₆ octahedron]", "Te1": "6 Y at 3.01 Å", "Te2": "6 Y at 3.14 Å"}, "shortest_distances_of_other_pairs_Å": {"Y–Y": 3.87}, "lowest_mixture_of_other_formulas": [{"formula": "Y5Te6", "space_group": "C2/m", "share_of_atoms": 0.688, "formation_energy_eV_per_atom": -1.663, "structure_is_from": "Alexandria"}, {"formula": "Y3Te2", "space_group": "Pnma", "share_of_atoms": 0.312, "formation_energy_eV_per_atom": -1.281, "structure_is_from": "Alexandria"}], "energy_above_that_mixture_meV_per_atom": -34}, "measured": ["Measured on TeY (Fm-3m): band gap 0 eV (a metal, no gap).", "Measured on YTe (Fm-3m): volume 28.57 Å³/atom (diffraction).", "Measured on YTe (Fm-3m): volume 28.30 Å³/atom (diffraction)."], "structure": {"cell": {"a": 4.276, "c": 14.66}, "sites": [["Y", "4f", "1/3", "2/3", 0.6179], ["Te", "2a", 0, 0, 0], ["Te", "2c", "1/3", "2/3", 0.25]], "relaxed_in": "r²SCAN+rVV10", "before_relaxation": {"source": "a calculated one from the Open Quantum Materials Database", "space_group": "P6_3/mmc", "cell": {"a": 4.295, "c": 14.73}, "sites": [["Y", "4f", "1/3", "2/3", 0.6179], ["Te", "2a", 0, 0, 0], ["Te", "2c", "1/3", "2/3", 0.25]]}}, "notes_on_the_results": {"notes": ["Through its 6 Te, Y shares a face with 1 Y, edges with 9 Y, and corners with 9 Y (Y–Te–Y 134 to 180°).", "Another structure of this formula, one from the Materials Project in space group P-6m2, lies 9 meV per atom above the crystal.", "Another structure of this formula, a measured one (COD 9008769) in space group Fm-3m, lies 35 meV per atom above the crystal.", "The relaxed crystal is itself among the listed phases, one built by analogy with a form of ScTe.", "No lower state came from starting with parallel spins."], "on_the_method": {"known_error": "On compounds with a large volume per atom in our tests, it missed measured formation enthalpies by 0.06 eV per atom and volumes by 1.7% on average. Its competing phases and elements may have used any of our builds. Put on one zero, their energies agreed within 0.13 meV per atom in nine of ten, but about one magnetic run in fifty ended in another state."}}, "run_times": {"relaxation_and_ground_state": ["The learned potential PET-MAD, first guess at the structure, which DFT may not use (8 atoms): 18 s on 4 vCPUs (Intel Xeon).", "r²SCAN+rVV10 single point, 5 runs (8 atoms): from 6 s (192 k-points, light settings) to 15 s (576 k-points) on 4 vCPUs, summing to 55 s.", "r²SCAN+rVV10 relaxation (8 atoms, 243 k-points, 4 steps): 7 s on 16 vCPUs (AMD EPYC).", "r²SCAN+rVV10 single point with band energies (8 atoms, 243 k-points, bands at 101 k-points): 8 s on 16 vCPUs (AMD EPYC).", "r²SCAN+rVV10 single point with density of states (8 atoms, 98 k-points, 784-point k-mesh for the density of states): 16 s on 4 vCPUs (AMD EPYC).", "r²SCAN+rVV10+SOC single point with density of states (8 atoms, 98 k-points, 784-point k-mesh for the density of states): 17 s on 16 vCPUs (AMD EPYC).", "Together these used 14 vCPU-minutes."]}}